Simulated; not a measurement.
{"formula": "TlCuMnS3", "space_group": "P2_1/m", "property": "Bader charges", "method": {"name": "r²SCAN, with Bader's analysis of the density", "program": "our DFT code", "known_error": "In our tests on over 100 crystals, our DFT code's and VASP's mean charges of an element differed by 0.01 e in the median, and by about 0.3 e at most, in perchlorates, where our DFT code's match a calculation with all the electrons."}, "notes": ["Sites are numbered by element in the order of the structure's list, and are given only where an element's atoms differ by 0.05 e or more.", "A Bader charge is not an oxidation state: in a salt it's usually smaller, and in an alloy it also counts how the atoms share the space.", "Our own script averages the atoms' charges, and gives any maximum of the density on a bond between two like atoms of a non-metal or metalloid to those atoms.", "Electrons between the atoms, as in an electride, count as an atom's unless the density has a maximum there.", "The values leave out spin–orbit coupling.", "The remaining notes are on the crystal's structure and ground state.", "Without a U, r²SCAN can turn an insulating sulfide or selenide with moments into a metal, as r²SCAN did GaV₄S₈ in our tests, though most such metals had no gap in HSE06 either.", "r²SCAN can give a metal moments that are too large, or that the real one lacks, and can choose the wrong order."], "caution": "The crystal's structure or ground state is in some doubt; see the notes after the results.", "values": {"mean_charges_e": {"Tl": 0.66, "Cu": 0.52, "Mn": 1.34, "S": -0.84}, "charges_of_unlike_sites_e": {"S1": -0.88, "S2": -0.83, "S3": -0.8}, "mean_basin_volumes_Å3": {"Tl": 29.0, "Cu": 11.5, "Mn": 9.6, "S": 24.0}}, "structure": {"cell": {"a": 8.103, "b": 3.605, "c": 9.042, "beta": 112.25}, "sites": [["Tl", "2e", 0.272, 0.25, 0.2412], ["Cu", "2e", 0.4226, 0.25, 0.9016], ["Mn", "2e", 0.822, 0.25, 0.3521], ["S", "2e", 0.3727, 0.25, 0.6356], ["S", "2e", 0.7334, 0.25, 0.0665], ["S", "2e", 0.9719, 0.25, 0.6336]], "relaxed_in": "r²SCAN", "starting_structure": "a calculated one from the Alexandria database"}, "ground_state": {"method": "r²SCAN", "program": "our DFT code", "energy_above_hull_meV_per_atom": 38, "magnetic_order": "ferromagnetic", "kind_of_order_is_decided_in_this_method": false}, "notes_on_the_results": {"notes": ["The remaining notes are on the crystal's structure and ground state.", "The magnetic order is undecided, since the lowest states are too close to rank with confidence."]}, "run_times": {"this_property": ["Our DFT code, r²SCAN single point with Bader charges (12 atoms, 384 k-points, spin-polarised): 41 s on 16 vCPUs (AMD EPYC)."]}}